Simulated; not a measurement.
{"formula": "FeNi2Pd9", "space_group": "P4/mmm", "property": "magnetic ground state among collinear orders", "method": {"name": "r²SCAN", "program": "dft", "known_error": "On metals of V to Ni other than oxides and halides in our tests, it told rightly whether a magnet has a net moment or is an antiferromagnet in 82 of 96, made strong magnets' net moments 14% too large on average, and gave moments to 13 of 22 that have no magnetic order. Its competing phases and elements may have used any of our builds. Put on one zero, their energies agreed within 0.13 meV per atom in nine of ten, but about one magnetic run in fifty ended in another state."}, "notes": ["The moments are spins alone, and a site's is that within a sphere whose radius is about 0.4 of its atom's shortest bond.", "A label such as Pd1 counts that element's sites, in the structure's order.", "Moments that are too large can reverse the polarisation's sign, as they do in iron.", "r²SCAN puts the magnetic metals Cr, Fe and Co too low in energy beside many of their compounds, so one that has been made can seem unstable, most of all where that element is among its competing phases.", "In our tests r²SCAN made most magnetic metals' net moments too large, a few by over half. A weak moment can be several times too large, and even a large one may not be real."], "caution": "Some of these results are doubtful; see the notes after them.", "values": {"magnetic_order": "ferromagnetic", "kind_of_order_is_decided_in_this_method": true, "net_moment_μB_per_formula_unit": 8.59, "magnetisation_T": 0.59, "site_moments_μB": {"Fe": 3.55, "Ni": 1.12, "Pd1": 0.36, "Pd2": 0.34, "Pd3": 0.36, "Pd4": 0.36}, "spin_polarisation_at_fermi_level_percent": -59, "list_of_orders": [{"order": "parallel spins", "energy_meV_per_magnetic_atom": 0}, {"order": "spins opposed in none of the Fe–Fe pairs at 3.84 Å and half at 11.53 Å", "energy_meV_per_magnetic_atom": 22}, {"order": "spins opposed in none of the Fe–Fe pairs at 3.84 Å and all at 11.53 Å", "energy_meV_per_magnetic_atom": 33}, {"order": "spins opposed in half of the Fe–Fe pairs at 3.84 Å and none at 11.53 Å", "energy_meV_per_magnetic_atom": 59}, {"order": "spins opposed in all of the Fe–Fe pairs at 3.84 Å and none at 11.53 Å", "energy_meV_per_magnetic_atom": 96}]}, "structure": {"cell": {"a": 3.844, "c": 11.526}, "sites": [["Fe", "1a", 0, 0, 0], ["Ni", "2g", 0, 0, 0.3358], ["Pd", "1c", 0.5, 0.5, 0], ["Pd", "2e", 0, 0.5, 0.5], ["Pd", "2h", 0.5, 0.5, 0.3332], ["Pd", "4i", 0, 0.5, 0.1664]], "relaxed_in": "r²SCAN", "starting_structure": "a calculated one from the Alexandria database"}, "ground_state": {"method": "r²SCAN", "program": "dft", "energy_above_hull_meV_per_atom": 41}, "notes_on_the_results": {"notes": ["By their coarse meshes of k-points, the list's energies can be several meV off.", "The polarisation is averaged over about 0.1 eV, and is negative since it favours the minority spin.", "This is the lowest state found from nine collinear starts. The list's distances and energies, per Fe or Ni atom, are from rougher runs with fewer k-points, on the structure relaxed from parallel spins. With the two compared states relaxed and with the full k-points, the best other state of short period (spins opposed in none of the pairs at 3.84 Å and all at 11.53 Å) lies 40 meV per Fe or Ni atom higher. An order that turns over less often, as with two layers up and two down, or unevenly, as with one spin in four, lies closer to parallel spins, at +24 meV per Fe or Ni atom with the full k-points, but isn't counted as the best other state. The list leaves out further states, from +67 up.", "The search for the ground state has two passes, and its times and messages cover both. That descent is used where it ends clearly lower. The competing phases had no such descent, so a magnetic one may have a lower state too, which would raise the crystal against it. Other runs, those with parallel spins too, may have ended in higher fillings of the orbitals with no warning, so the differences between the magnetic orders can be off either way.", "The filling of the orbitals can lower the symmetry, and so split sites and k-points that would be equivalent. The space group, polarity and names of k-points here are those of the structure with any slight distortion averaged out."]}}